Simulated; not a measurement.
{"formula": "In2(BF4)F", "space_group": "Cm", "property": "dielectric response", "method": {"name": "r²SCAN perturbation theory for the field, and r²SCAN+rVV10 finite displacements for the vibrations, at 0 K", "program": "dft", "known_error": "In our tests against measurements, in r²SCAN, electronic permittivities of main-group and closed-shell compounds were typically 4% too high (65 crystals), and static ones under 20 were 4% off (85, mostly measured at room temperature)."}, "notes": ["In our tests on crystals that have gaps under 1.5 eV and no Pb or Bi, the electronic permittivity was up to 40% off.", "The indices and the reflectance, at normal incidence, hold well below the gap and above the vibrations, and the polarisability is by Clausius and Mossotti's relation. A single permittivity is a mean over directions, and the single index and the reflectance follow from the mean electronic permittivity. The principal indices are listed lowest first, and the birefringence is their spread.", "Tensors have x along a and y in the plane of a and b, and a Born tensor is that of the atom at its site's listed position, with a row for each direction of the field. An element's sites are numbered in the structure's order.", "The listed frequencies are harmonic, at Γ and transverse, with each degenerate set given once. Stability away from Γ wasn't calculated.", "The static permittivity is for a cell that keeps its shape, so it leaves out any part from a piezoelectric strain.", "The remaining notes are on the crystal's structure and ground state.", "The gap of a halide in r²SCAN+rVV10 is typically 25 to 35% too narrow, by our tests."], "caution": "Some of these results are doubtful; see the notes after them.", "values": {"static_permittivity": 16.5, "electronic_permittivity": 7.1, "ionic_permittivity": 9.4, "refractive_index": 2.66, "principal_refractive_indices": [1.569, 1.673, 4.004], "birefringence": 2.435, "reflectance_below_the_gap": 0.206, "electronic_polarisability_Å3_per_formula_unit": 20.8, "static_permittivity_tensor": [[32.2, 0, 0.17], [0, 10.2, 0], [0.17, 0, 7.14]], "electronic_permittivity_tensor": [[16.0, 0, 0.03], [0, 2.8, 0], [0.03, 0, 2.46]], "born_charges_e": [{"site": "In", "mean": 1.85, "tensor": [[1.75, 0.11, 0.02], [-0.06, 2.21, 0.13], [0.03, -0.1, 1.59]]}, {"site": "B", "mean": 2.58, "tensor": [[2.04, 0, 0.09], [0, 2.54, 0], [0.08, 0, 3.17]]}, {"site": "F1", "mean": -1.33, "tensor": [[-1.37, 0, -0.36], [0, -1.17, 0], [-0.64, 0, -1.44]]}, {"site": "F2", "mean": -1.13, "tensor": [[-1.32, 0, 0.2], [0, -0.92, 0], [0.46, 0, -1.15]]}, {"site": "F3", "mean": -1.53, "tensor": [[-1.38, 0, 0.08], [0, -2.45, 0], [0, 0, -0.77]]}, {"site": "F4", "mean": -1.14, "tensor": [[-0.73, 0.02, -0.03], [0.03, -1.21, -0.66], [0.02, -0.74, -1.49]]}], "infrared_active_frequencies_cm-1": [33, 58, 72, 86, 93, 103, 104, 112, 137, 239, 295, 351, 352, 363, 500, 505, 526, 761, 929, 1056, 1085], "permittivity_that_each_adds": [0.62, 4.17, 0.01, 0.44, 0.03, 0.93, 1.04, 0.87, 0.52, 0.0, 0.06, 0.02, 0.0, 0.34, 0.0, 0.0, 0.0, 0.01, 0.14, 0.09, 0.1], "other_optical_frequencies_cm-1": [], "highest_polar_longitudinal_frequency_cm-1": 1150}, "structure": {"cell": {"a": 5.496, "b": 8.391, "c": 5.816, "beta": 104.47}, "sites": [["In", "4b", 0, 0.2232, 0], ["B", "2a", 0.3703, 0, 0.4653], ["F", "2a", 0.1222, 0, 0.3071], ["F", "2a", 0.5452, 0, 0.3303], ["F", "2a", 0.9545, 0, 0.8119], ["F", "4b", 0.3922, 0.1382, 0.6023]], "relaxed_in": "r²SCAN+rVV10", "starting_structure": "a calculated one from the Alexandria database"}, "ground_state": {"method": "r²SCAN+rVV10", "program": "dft", "energy_above_hull_meV_per_atom": 38, "magnetic_order": "none"}, "notes_on_the_results": {"notes": ["Light that passes straight through the layers has indices of 1.673 and 4.003, which differ by 2.330. The least direct gap is only 1.16 eV in r²SCAN+rVV10, whose gaps are usually too narrow, so the electronic permittivity and the figures that grow with it may be too large. In our tests r²SCAN's ε∞ was 7% above measurement in GaAs, but 29% in Cu₂O, whose band edge has d states.", "For a field straight across the layers the static permittivity is 7.14. Of the 9.40 that the ions add to the mean permittivity, 4.17 comes from the vibration at 58 cm⁻¹ (kinetic energy 64% F and 28% In), 1.04 from that at 104 cm⁻¹ (89% F and 11% In) and 0.93 from that at 103 cm⁻¹ (84% F and 13% In). The lowest vibration that adds 0.1 or more is at 33 cm⁻¹ (72% F and 26% In), and adds 0.62. The polar vibrations' mean frequency, weighted by what each adds and taken over inverse squares, is 66 cm⁻¹.", "The lowest optical vibration's kinetic energy is 72% F and 26% In, and the highest one's 79% B and 21% F."]}, "run_times": {"this_property": ["r²SCAN+rVV10 finite-difference Γ-point phonons with their ground state, 2 runs (8 atoms): 1.8 min (180 k-points) and 4.3 min (648 k-points) on 16 vCPUs (Intel Xeon).", "r²SCAN DFPT permittivity and Born charges with their ground state (8 atoms, 180 k-points, 500-point k-mesh for the density and further k-points of its own for the field's response): 66 s on 16 vCPUs (Intel Xeon).", "Together these used 1.9 vCPU-hours."]}}